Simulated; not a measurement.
{"formula": "BaZn", "space_group": "Pm-3m", "property": "shifts of the vibrations at Γ with pressure", "method": {"name": "harmonic modes at Γ, from force constants by perturbation theory in r²SCAN, in cells with 2% less and more volume, with the shape and atoms relaxed", "program": "The DFT code, with our own scripts for the modes and their slopes", "known_error": "In our only test on a metal, Sb, the slope was nearly twice the measured one, while in 14 insulators without moments, half of 62 measured slopes, all under 10 cm⁻¹ per GPa, were met within 0.4."}, "notes": ["A Grüneisen parameter is −d ln ν/d ln V, and a slope is that times the frequency over the bulk modulus, both at zero pressure and 0 K.", "In our tests, two codes' Grüneisen parameters differed by up to 0.15 for lines above 170 cm⁻¹, and mostly by up to 0.4 for those from 90 to 150, and none under 90 was compared. For a line near 90 cm⁻¹ that pressure softens fast, they were −5.9 and −4.4.", "The k-points can move a metal's low modes far: in our tests a denser mesh raised one by half in one metal, and made a large imaginary one real in another.", "The remaining notes are on the crystal's structure and ground state.", "A real form can lie above another if it is made at high pressure or temperature. DFT can also misrank two forms, as r²SCAN puts rutile above anatase, and hcp Co above bcc."], "caution": "Some of these results are doubtful; see the notes after them.", "structure": {"cell": {"a": 4.08}, "sites": [["Ba", "1a", 0, 0, 0], ["Zn", "1b", 0.5, 0.5, 0.5]], "relaxed_in": "r²SCAN", "starting_structure": "a calculated one from the Materials Project"}, "values": {"highest_mode_slope_cm-1_per_GPa": 7.8, "highest_mode_gruneisen_parameter": 1.8, "least_gruneisen_parameter_of_modes_from_50_cm-1": 1.8, "modes": [{"frequency_cm-1": 101, "symmetry": "T1u", "allowed_in": "infrared", "gruneisen_parameter": 1.8, "slope_cm-1_per_GPa": 7.8, "kinetic_energy_and_motion": "Zn 68%, Ba 32%"}], "bulk_modulus_GPa": 23}, "ground_state": {"method": "r²SCAN", "program": "dft", "energy_above_hull_meV_per_atom": 31, "magnetic_order": "none"}, "notes_on_the_results": {"notes": ["If it's really a metal, free electrons largely hide the infrared lines.", "A separate calculation of its harmonic spectrum, by frozen waves, found no imaginary mode at its own wavevectors.", "The remaining notes are on the crystal's structure and ground state.", "Another structure of this formula, one built by analogy with a form of SrZn, in space group Pnma, lies 19 meV per atom below the crystal."]}, "run_times": {"this_property": ["r²SCAN relaxation in a fixed cell, 3 runs (2 atoms, 3,456 k-points, 1 step): 5 to 6 s each on 4 vCPUs (AMD EPYC), summing to 16 s.", "r²SCAN DFPT Γ-point phonons with their ground state, 3 runs (2 atoms, 3,456 k-points): 14 to 20 s each on 16 vCPUs (AMD EPYC), summing to 54 s.", "Together these used 15 vCPU-minutes."]}}